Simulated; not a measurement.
{"formula": "Ni4RhGa", "space_group": "P-1", "property": "relaxed structure and formation energy", "method": {"name": "r²SCAN", "program": "dft", "known_error": "On magnetic metals in our tests, it missed measured formation enthalpies by 0.08 eV per atom and volumes by 2% on average. Its competing phases and elements may have used any of our builds. Put on one zero, their energies agreed within 0.13 meV per atom in nine of ten, but about one magnetic run in fifty ended in another state."}, "notes": ["A learned potential took the relaxation's first steps, and DFT finished it. No distortion of lower symmetry was looked for, except any that an order of spins or orbitals brings, so the crystal may be unstable against one.", "The hull is built from a list of measured and predicted phases of these elements, in the same method. Most of those were relaxed by a learned potential and then loosely by DFT, which in a few left the potential's cell as it was.", "In our tests the cohesive energies of 22 transition metals missed by 0.4 eV per atom on average, and a compound carries its elements' errors in proportion.", "The states at the Fermi level are averaged over about 0.1 eV.", "A label such as Ni1 counts that element's sites, in the structure's order.", "The formation energy is relative to ferromagnetic fcc Ni, fcc Rh and α-Ga.", "Our list of phases has no other structure of this formula, so none was compared.", "r²SCAN can give a metal moments that are too large, or that the real one lacks, and can choose the wrong order."], "values": {"formation_energy_eV_per_atom": -0.152, "energy_above_hull_meV_per_atom": 95, "cohesive_energy_eV_per_atom": 4.63, "band_gap_eV": 0.0, "states_at_fermi_level_per_eV_per_atom": 0.97, "unenhanced_sommerfeld_coefficient_mJ_per_K2_per_mol_of_atoms": 2.3, "density_g_per_cm3": 9.74, "volume_Å3_per_atom": 11.58, "magnetic_order": "ferromagnetic", "kind_of_order_is_decided_in_this_method": true, "net_moment_μB_per_formula_unit": 2.39, "dimensions_of_bonding": 3, "is_polar": false, "nearest_neighbours_Å": {"Ni–Ga": 2.45, "Ni–Ni": 2.47, "Ni–Rh": 2.53}, "neighbours": {"Ni1": "8 Ni at 2.47 to 2.66 Å, 2 Ga at 2.48 and 2.57 Å and 2 Rh at 2.54 and 2.58 Å [cuboctahedron]", "Ni2": "6 Ni at 2.49 to 2.66 Å, 3 Ga (1 at 2.54, 1 at 2.56 and 1 at 2.59 Å) and 3 Rh (2 at 2.56 and 1 at 2.60 Å) [cuboctahedron]", "Ni3": "9 Ni at 2.47 to 2.61 Å, 2 Ga at 2.48 and 2.52 Å and 1 Rh at 2.58 Å [cuboctahedron]", "Ni4": "2 Ga at 2.45 and 2.49 Å, 8 Ni at 2.48 to 2.59 Å and 2 Rh at 2.53 and 2.61 Å [cuboctahedron]", "Rh": "8 Ni at 2.53 to 2.61 Å, 2 Ga at 2.55 and 2.57 Å and 2 Rh at 2.58 Å [cuboctahedron]", "Ga": "9 Ni at 2.45 to 2.59 Å, 2 Rh at 2.55 and 2.57 Å and 1 Ga at 2.79 Å [cuboctahedron]"}, "lowest_mixture_of_other_formulas": [{"formula": "Ni", "share_of_atoms": 0.556}, {"formula": "NiRh6Ga5", "space_group": "Immm", "share_of_atoms": 0.333, "formation_energy_eV_per_atom": -0.647, "structure_is_from": "Alexandria"}, {"formula": "Ni3Ga", "space_group": "Pm-3m", "share_of_atoms": 0.111, "formation_energy_eV_per_atom": -0.278, "structure_is_from": "the Materials Project"}], "energy_above_that_mixture_meV_per_atom": 95}, "structure": {"cell": {"a": 4.428, "b": 5.575, "c": 6.24, "alpha": 110.29, "beta": 90.83, "gamma": 104.61}, "sites": [["Ni", "2i", 0.0448, 0.3814, 0.3], ["Ni", "2i", 0.1249, 0.1142, 0.8695], ["Ni", "2i", 0.2021, 0.8736, 0.4635], ["Ni", "2i", 0.3679, 0.3669, 0.623], ["Rh", "2i", 0.293, 0.6317, 0.046], ["Ga", "2i", 0.4547, 0.1385, 0.2256]], "relaxed_in": "r²SCAN", "before_relaxation": {"source": "a calculated one from the Alexandria database", "space_group": "P-1", "cell": {"a": 4.477, "b": 5.645, "c": 6.303, "alpha": 110.41, "beta": 90.81, "gamma": 104.6}, "sites": [["Ni", "2i", 0.0461, 0.3802, 0.3001], ["Ni", "2i", 0.1248, 0.1155, 0.8719], ["Ni", "2i", 0.2014, 0.8742, 0.4625], ["Ni", "2i", 0.3686, 0.3675, 0.6239], ["Rh", "2i", 0.2929, 0.6315, 0.0443], ["Ga", "2i", 0.4563, 0.139, 0.2276]]}}, "run_times": {"relaxation_and_ground_state": ["The learned potential PET-OMat, first guess at the structure, which DFT may not use (12 atoms): 7 s on 4 vCPUs (Intel Xeon).", "r²SCAN single point (12 atoms, 72 k-points, spin-polarised): 52 s on 4 vCPUs (Intel Xeon).", "r²SCAN single point, 50 runs: from 11 s (12 atoms, 378 k-points, light settings) to 4.7 min (24 atoms, 352 k-points, spin-polarised) on 16 vCPUs, summing to 60 min.", "r²SCAN relaxation, 3 runs (spin-polarised): from 1.7 min (24 atoms, 162 k-points, 4 steps) to 2.2 min (12 atoms, 294 k-points, 5 steps) on 16 vCPUs (Intel Xeon), summing to 5.8 min.", "r²SCAN single point, 3 runs (12 atoms, 378 k-points, spin-polarised, light settings): 2.7 to 9.5 min each on 16 vCPUs (Intel Xeon), summing to 16 min.", "r²SCAN single point (12 atoms, 378 k-points, spin-polarised, light settings): 7.7 min on 32 vCPUs (Intel Xeon).", "r²SCAN single point, with its SCF unconverged (12 atoms, 378 k-points, spin-polarised, light settings): 19 min on 16 vCPUs (Intel Xeon).", "r²SCAN single point with band energies, 2 runs (12 atoms, 704 k-points, bands at 407 k-points, spin-polarised): 2.0 to 2.4 min each on 16 vCPUs (Intel Xeon).", "Together these used 32 vCPU-hours."]}}